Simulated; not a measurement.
{"series": "The I2 stacking fault on (0 0 0 1) in hcp Ru(1−x)W(x)", "what_changes": "the composition", "about": "These values are gathered from the members' own records, and the series may have further members that aren't given here. A pair of members is compared in the methods that have both. The methods disagree on it if two put it in opposite orders, each by more than any stated margin, and it's otherwise too close to tell if one is within that margin. Signs are counted likewise. A percentage is null where the mean size is within the margin. Agreement between methods doesn't show that they're right.", "quantities": [{"quantity": "the fault's energy, in mJ/m²", "methods_and_checks": ["r²SCAN relaxed a member in the DFT code, with plane waves and PAW, and any other functional is a single point on that structure, scaled to its own volume but for HSE06 and TASK. The changes from the pure host missed their check against six measured alloys, of Cu, Ag, Ni and Ge. All fell, as measured, but five fell too far, and the median error was 91% (19 mJ/m²). In Cu that can take the energy below zero, where the measured ones stay positive. The one semiconductor was GeSi, whose measured change is within its own error. Real alloys needn't be random."], "members": [{"member": "x = 0", "r2SCAN": 663.0, "PBEsol": 651.0, "RPBE": 582.0}, {"member": "x = 0.083", "note": "Its 3 quasirandom cells span 0.6 mJ/m².", "r2SCAN": 614.0, "PBEsol": 605.0, "RPBE": 542.0}, {"member": "x = 0.167", "note": "Its 3 quasirandom cells span 13.9 mJ/m².", "r2SCAN": 507.0, "PBEsol": 508.0, "RPBE": 453.0}, {"member": "x = 0.333", "note": "Its 3 quasirandom cells span 13.2 mJ/m².", "r2SCAN": 287.0, "PBEsol": 302.0, "RPBE": 265.0}], "agreement": {"margin": 3.0, "all methods": {"on_each_member's_sign": {"agree": 4, "disagree": 0}, "on_each_pair's_order": {"agree": 6, "disagree": 0}}, "PBEsol against r2SCAN": {"on_each_member's_sign": {"agree": 4, "disagree": 0}, "on_each_pair's_order": {"agree": 6, "disagree": 0}, "mean_difference": -1.25, "mean_absolute_difference_as_percent_of_the_mean_size": 1.8, "mean_absolute_difference_in_changes_between_members_as_percent_of_their_mean_size": 7.4}, "RPBE against r2SCAN": {"on_each_member's_sign": {"agree": 4, "disagree": 0}, "on_each_pair's_order": {"agree": 6, "disagree": 0}, "mean_difference": -57.2, "mean_absolute_difference_as_percent_of_the_mean_size": 11.1, "mean_absolute_difference_in_changes_between_members_as_percent_of_their_mean_size": 15.8}}}]}